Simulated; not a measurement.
{"formula": "Pd6PtGe2", "space_group": "R-3m", "property": "plasma frequency and Fermi velocity", "method": {"name": "r²SCAN", "program": "The DFT code and BoltzTraP2 26.3.1", "known_error": "In our tests on 28 metals, its plasma frequencies missed the measured ones by 13% in the median and were mostly too high, most of all in the magnets Fe and FeSn, at 1.7 and 2.6 times the measured."}, "notes": ["BoltzTraP2 interpolated the bands from 1248 irreducible k-points. The sums over the Fermi surface are at 300 K, without spin–orbit coupling. The plasma frequency is Drude's, unscreened. All electrons are taken to have one mean free path λ, which isn't calculated. Correlations that make electrons heavier are left out."], "structure": {"cell": {"a": 4.346, "c": 25.447}, "sites": [["Pd", "6c", 0, 0, 0.1947], ["Pd", "6c", 0, 0, 0.3013], ["Pd", "6c", 0, 0, 0.4159], ["Pt", "3a", 0, 0, 0], ["Ge", "6c", 0, 0, 0.0988]], "relaxed_in": "r²SCAN", "starting_structure": "a calculated one from the Alexandria database"}, "values": {"plasma_frequency_eV": 3.68, "rms_fermi_velocity_1e5_m_per_s": 4.45, "resistivity_times_mean_free_path_1e-16_ohm_m2": 17.7, "lowest_plasma_frequency_eV": 2.76, "highest_plasma_frequency_eV": 4.06, "resistivity_times_mean_free_path_along_best_axis_1e-16_ohm_m2": 15.1, "resistivity_times_mean_free_path_along_worst_axis_1e-16_ohm_m2": 26.9}, "ground_state": {"method": "r²SCAN", "program": "dft", "energy_above_hull_meV_per_atom": 74, "magnetic_order": "none"}, "notes_on_the_results": {"notes": ["The plasma frequency is 4.06 eV in the ab plane and 2.76 along c, with a root mean square of 3.68. On their own k-mesh, these sums have 0.40 states per eV and atom at the Fermi level.", "The resistivity times λ is 15.1 × 10⁻¹⁶ Ω m² in the ab plane and 26.9 along c, with a harmonic mean of 17.7."]}, "run_times": {"this_property": ["r²SCAN single point with band energies (9 atoms, 392 k-points, bands at 66 k-points): 27 s on 4 vCPUs (Intel Xeon).", "r²SCAN single point with band energies, 7 runs (9 atoms, 392 k-points): from 14 s (bands at 169 k-points) to 47 s (bands at 320 k-points) on 16 vCPUs (Intel Xeon), summing to 3.1 min.", "BoltzTraP2, band interpolation and Boltzmann transport, 4 runs (9 atoms): from 5 s (6 bands, 66 irreducible k-points) to 15 s (6 bands, 1,248 irreducible k-points) on 4 vCPUs (AMD EPYC), summing to 32 s.", "Together these used 53 vCPU-minutes."]}}